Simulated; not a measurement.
{"molecule": "ReOF2", "what": "How difluorooxorhenium ionises, takes up an electron and breaks into ions, in the gas", "formula": "F2ORe", "about": "Each species is calculated as one molecule in vacuum, in its lowest form found. Molecules are chosen to fill series, and some have never been made.", "series": ["The ions of MOF2, in the gas", "The ions of ReOₙF2, in the gas", "The ions of ReOFₙ, in the gas", "Ions by the loss of O from MOF2, in the gas", "Ions by the loss of O from ReOFₙ, in the gas", "Ions by the loss of F from MOF2, in the gas", "Ions by the loss of F from ReOₙF2, in the gas", "Ions by the loss of F from ReOFₙ, in the gas"], "method": {"program": "PySCF 2.15.1, with density fitting. Our own code converges most of its orbitals, by direct minimisation, moves the atoms, and does some of its sums in a faster order.", "structures": "Relaxed in ωB97X-D3(BJ) and def2-TZVP (def2-SVP on C and H past 12 atoms), with core potentials beyond Kr, and with diffuse s and p functions for an anion. Differences of its forces gave the harmonic vibrations. Hirshfeld's charges and spins rest on spherical, spin-restricted Hartree–Fock atoms in their ground configurations, with fractional fillings.", "search": "A neutral's shapes, conformers and spins were searched with the learned potential OrbMol-v2, and then with DFT. Each ion was relaxed in its likely spins, first in def2-SVP, from the neutral's structure, from forms that the potential proposed and, with up to 8 atoms, from stretched and bent ones. It's the lowest form that any start reached, even if its bonds changed. Other isomers weren't searched for, and may lie lower.", "energies": "Differences of single points on those structures, with all electrons and scalar relativity (X2C), in x2c-TZVPPall with diffuse s, p and d functions (on H, x2c-TZVPall with a diffuse s). Each electronic state is the lowest found in ωB97X-D3(BJ), and the other methods start from it. Open shells are unrestricted, and so is a singlet where that was found to lower it. The main method is ωB97M-V, whose VV10 term is added after convergence, and B2GP-PLYP is a double hybrid. Each species has the spin that is lowest in ωB97M-V, unless all three other functionals put another lower. PBE0, and r²SCAN more so, tend to spread a hole or an extra electron too widely, which makes such ions too stable. An anion counts only if it holds its electron, in ωB97M-V and at its own structure, since the energy of one that doesn't depends on the basis.", "CCSD(T)": "On BHandHLYP's determinant of the same state, in x2c-QZVPPall with diffuse s to f functions (on H, x2c-TZVPPall with diffuse s and p). The empty orbitals are cut to the natural ones with fillings over about 10⁻⁴, and MP2 adds the rest. The valence is correlated, with the outer core of groups 1 to 12 and the filled d shell of groups 13 and 14. It isn't extrapolated to a complete basis.", "shared_terms": "Every method's value includes the same spin–orbit shift, from two-component X2C with Boettger's screening, in a split-valence basis, with 30% exact and 70% non-collinear Slater exchange, whose spin part is scaled where a transition metal's spin would otherwise change. In tests that scaling itself lowered a state by up to 0.14 eV (2% of an ionisation energy), and which states had it isn't recorded. The shift can also miss much of a degenerate level's lowering, which matters most in small radicals of heavy metals. Adiabatic values and thresholds are for 0 K, with the same unscaled zero-point energies. Vertical ones have none. An affinity is positive where the anion lies below the neutral.", "neutrals_whose_search_was_refined_in_PBE0-D3(BJ)_in_dft": ["ReF2"]}, "checks_against_measurements": ["On 24 measured vertical ionisation energies of transition metals' compounds (d⁰ and d¹⁰ halides and oxides, metallocenes and two carbonyls), ωB97M-V is off by a mean of 0.22 eV (2.3%), which passes the limit of 5% that was set beforehand, as do its trends. It had no case like this one, so this counts as unchecked.", "On 23 measured adiabatic ionisation energies of transition metals' compounds (small oxides, carbonyls, Cp compounds and three monofluorides), ωB97M-V is off by a mean of 0.22 eV (2.9%), which passes the limit of 5% that was set beforehand, as do its trends. It had no case like this one, so this counts as unchecked.", "On 36 measured adiabatic electron affinities of transition metals' compounds (mostly oxides and carbonyls, with only two halides), ωB97M-V is off by a mean of 0.20 eV (9.8%), which passes the limit of 12% that was set beforehand, as do its trends. It had no case like this one, so this counts as unchecked.", "On 14 measured vertical detachment energies (two thirds of them of metal halides' closed-shell anions), ωB97M-V is off by a mean of 0.13 eV (2.7%), but that is too few to judge. It gave no value for 1 more. Its mean signed error is -2.0%, and its largest is 0.22 eV. Its differences between related molecules are 17% off, and 5 of the 5 that are clearly not zero have the right sign. The other methods' mean errors are PBE0-D3(BJ) 11.1% on 14, r²SCAN-D4 15.0% on 14, B2GP-PLYP-D3(BJ) 5.4% on 14, CCSD(T) 1.2% on 14.", "On 16 measured thresholds of dissociative ionisation (of halomethanes, three hydrides and three carbonyls), ωB97M-V is off by a mean of 0.25 eV (2.1%), which passes the limit of 3% that was set beforehand, as do its trends. It had no case like this one, so this counts as unchecked.", "Vertical affinities and the other thresholds have no check of their own."], "check_of_the_search": "120 of these molecules, of up to 25 atoms, were drawn at random and calculated again from other starts, with twice the search. Of 63 main-group ones, 59 kept their ionisation energies and adiabatic affinity within 0.05 eV (about 0.5% of an ionisation energy), and in 1 a value changed by over 0.2 eV or only one search found the ion. Of 57 with a transition metal, 54 kept their ionisation energies and adiabatic affinity within 0.05 eV (about 0.5% of an ionisation energy), and in none a value changed by over 0.2 eV or only one search found the ion.", "check_in_a_second_code": "Psi4 1.11 repeated ωB97M-V's single points for 56 small molecules drawn at random, from its own first guess and with no search for the electronic state. Of 99 adiabatic ionisation energies and affinities, 88 agree within 0.02 eV (about 0.2% of an ionisation energy, or 1% of an affinity), and 9 differ by over 0.1 eV. In 8 of those Psi4's total energies are the higher, as they would be if it stopped in a higher state. The median difference is 0.3 meV. ", "doubts": ["Some of these results are doubtful; see the notes after them."], "ionisation": {"vertical_ionisation_energy": {"eV": {"ωB97M-V": 9.81, "PBE0-D3(BJ)": 9.62, "r²SCAN-D4": 9.52, "B2GP-PLYP-D3(BJ)": 9.83, "CCSD(T)": 9.68}, "agreement": "They agree on its sign, and span 0.31 eV (3% of ωB97M-V's).", "of_which_eV": {"spin–orbit": 0.05}}, "adiabatic_ionisation_energy": {"eV": {"ωB97M-V": 9.71, "PBE0-D3(BJ)": 9.51, "r²SCAN-D4": 9.44, "B2GP-PLYP-D3(BJ)": 9.72, "CCSD(T)": 9.63}, "agreement": "They agree on its sign, and span 0.28 eV (3% of ωB97M-V's).", "of_which_eV": {"zero-point": 0.01, "spin–orbit": 0.03}}, "the_ion's_relaxation_from_the_neutral's_structure_in_ωB97M-V_eV": -0.09, "the_orbital_that_is_emptied_in_ωB97M-V": {"percent_on": {"Re 5d": 67, "Re 6s": 28}, "rms_radius_Å": 1.3, "without_that_electron_it_is_a": "triplet"}}, "attachment": {"vertical_electron_affinity": {"eV": {"ωB97M-V": 1.37, "PBE0-D3(BJ)": 1.34, "r²SCAN-D4": 1.2, "B2GP-PLYP-D3(BJ)": 1.29, "CCSD(T)": 1.37}, "agreement": "They agree on its sign, and span 0.17 eV (12% of ωB97M-V's).", "of_which_eV": {"spin–orbit": 0.0}}, "adiabatic_electron_affinity": {"eV": {"ωB97M-V": 1.67, "PBE0-D3(BJ)": 1.62, "r²SCAN-D4": 1.55, "B2GP-PLYP-D3(BJ)": 1.54, "CCSD(T)": 1.67}, "agreement": "They agree on its sign, and span 0.13 eV (8% of ωB97M-V's).", "of_which_eV": {"zero-point": 0.04, "spin–orbit": -0.02}}, "anion's_vertical_detachment_energy": {"eV": {"ωB97M-V": 2.57, "PBE0-D3(BJ)": 2.56, "r²SCAN-D4": 2.38, "B2GP-PLYP-D3(BJ)": 2.49, "CCSD(T)": 2.56}, "agreement": "They agree on its sign, and span 0.19 eV (7% of ωB97M-V's).", "of_which_eV": {"spin–orbit": -0.2}}, "the_ion's_relaxation_from_the_neutral's_structure_in_ωB97M-V_eV": -0.28, "the_extra_electron's_orbital_in_the_relaxed_anion_in_ωB97M-V": {"percent_on": {"Re 5d": 52, "Re 6s": 24, "F 2p": 13, "O 2p": 8}, "rms_radius_Å": 1.5, "without_that_electron_it_is_a": "doublet"}}, "breaking": {"a_threshold_is": "The least energy that an electron has to bring, for two parts at rest in their lowest forms. An ion can appear later than that, since no barrier or rate of breaking is calculated, and attachment happens only at the molecule's resonances, which aren't calculated either. A negative threshold means that the step gives out energy. To break a bond into neutrals or an ion pair, an electron usually has to excite the molecule first, which can take several eV more than the energy given. Only the breaks that are listed were calculated, and another, such as one within a ligand or the loss of H2 or HX, may need less.", "breaks": [{"parts": [{"species": "ReF2", "name": "rhenium difluoride", "spins": {"ReF2": "sextet", "ReF2⁺": "quintet", "ReF2⁻": "quintet"}, "in_ωB97M-V_eV": {"adiabatic ionisation energy": 9.08, "adiabatic electron affinity": 2.09}}, {"species": "O", "name": "oxygen atom", "spins": {"O": "triplet", "O⁺": "quartet", "O⁻": "doublet"}, "in_ωB97M-V_eV": {"adiabatic ionisation energy": 13.79, "adiabatic electron affinity": 1.47}}], "thresholds": [{"bond dissociation energy at 0 K": "ReOF2 → ReF2 + O", "eV": {"ωB97M-V": 6.78, "PBE0-D3(BJ)": 6.56, "r²SCAN-D4": 7.08, "B2GP-PLYP-D3(BJ)": 7.02, "CCSD(T)": 6.71}, "agreement": "They agree on its sign, and span 0.52 eV (8% of ωB97M-V's).", "of_which_eV": {"zero-point": -0.1, "spin–orbit": 0.15}}, {"dissociative ionisation": "e⁻ + ReOF2 → ReF2⁺ + O + 2 e⁻", "eV": {"ωB97M-V": 15.86, "PBE0-D3(BJ)": 15.68, "r²SCAN-D4": 16.05, "B2GP-PLYP-D3(BJ)": 16.15, "CCSD(T)": 15.96}, "agreement": "They agree on its sign, and span 0.47 eV (3% of ωB97M-V's).", "of_which_eV": {"zero-point": -0.09, "spin–orbit": 0.08}, "dissociation_energy_of_ReOF2⁺_into_these_in_ωB97M-V_eV": 6.16}, {"dissociative ionisation": "e⁻ + ReOF2 → ReF2 + O⁺ + 2 e⁻", "eV": {"ωB97M-V": 20.56, "PBE0-D3(BJ)": 20.39, "r²SCAN-D4": 20.77, "B2GP-PLYP-D3(BJ)": 20.67, "CCSD(T)": 20.21}, "agreement": "They agree on its sign, and span 0.56 eV (3% of ωB97M-V's).", "of_which_eV": {"zero-point": -0.1, "spin–orbit": 0.15}, "dissociation_energy_of_ReOF2⁺_into_these_in_ωB97M-V_eV": 10.86}, {"dissociative attachment": "e⁻ + ReOF2 → ReF2⁻ + O", "eV": {"ωB97M-V": 4.68, "PBE0-D3(BJ)": 4.84, "r²SCAN-D4": 5.45, "B2GP-PLYP-D3(BJ)": 5.06, "CCSD(T)": 4.78}, "agreement": "They agree on its sign, and span 0.77 eV (16% of ωB97M-V's).", "of_which_eV": {"zero-point": -0.11, "spin–orbit": 0.16}, "dissociation_energy_of_ReOF2⁻_into_these_in_ωB97M-V_eV": 6.35}, {"dissociative attachment": "e⁻ + ReOF2 → ReF2 + O⁻", "eV": {"ωB97M-V": 5.31, "PBE0-D3(BJ)": 5.19, "r²SCAN-D4": 5.59, "B2GP-PLYP-D3(BJ)": 5.65, "CCSD(T)": 5.31}, "agreement": "They agree on its sign, and span 0.46 eV (9% of ωB97M-V's).", "of_which_eV": {"zero-point": -0.1, "spin–orbit": 0.15}, "dissociation_energy_of_ReOF2⁻_into_these_in_ωB97M-V_eV": 6.97}, {"ion pair": "e⁻ + ReOF2 → ReF2⁺ + O⁻ + e⁻", "eV": {"ωB97M-V": 14.39, "PBE0-D3(BJ)": 14.31, "r²SCAN-D4": 14.56, "B2GP-PLYP-D3(BJ)": 14.77, "CCSD(T)": 14.57}, "agreement": "They agree on its sign, and span 0.46 eV (3% of ωB97M-V's).", "of_which_eV": {"zero-point": -0.09, "spin–orbit": 0.08}}]}, {"parts": [{"species": "ReOF", "name": "fluorooxorhenium", "spins": {"ReOF": "triplet", "ReOF⁺": "quartet", "ReOF⁻": "doublet"}, "in_ωB97M-V_eV": {"adiabatic ionisation energy": 9.28, "adiabatic electron affinity": 2.23}}, {"species": "F", "name": "fluorine atom", "spins": {"F": "doublet", "F⁺": "triplet", "F⁻": "singlet"}, "in_ωB97M-V_eV": {"adiabatic ionisation energy": 17.43, "adiabatic electron affinity": 3.34}}], "thresholds": [{"bond dissociation energy at 0 K": "ReOF2 → ReOF + F", "eV": {"ωB97M-V": 5.45, "PBE0-D3(BJ)": 5.39, "r²SCAN-D4": 5.6, "B2GP-PLYP-D3(BJ)": 5.49, "CCSD(T)": 5.41}, "agreement": "They agree on its sign, and span 0.21 eV (4% of ωB97M-V's).", "of_which_eV": {"zero-point": -0.07, "spin–orbit": -0.04}}, {"dissociative ionisation": "e⁻ + ReOF2 → ReOF⁺ + F + 2 e⁻", "eV": {"ωB97M-V": 14.72, "PBE0-D3(BJ)": 14.46, "r²SCAN-D4": 14.64, "B2GP-PLYP-D3(BJ)": 14.7, "CCSD(T)": 14.52}, "agreement": "They agree on its sign, and span 0.26 eV (2% of ωB97M-V's).", "of_which_eV": {"zero-point": -0.06, "spin–orbit": 0.07}, "dissociation_energy_of_ReOF2⁺_into_these_in_ωB97M-V_eV": 5.02}, {"dissociative ionisation": "e⁻ + ReOF2 → ReOF + F⁺ + 2 e⁻", "eV": {"ωB97M-V": 22.88, "PBE0-D3(BJ)": 22.82, "r²SCAN-D4": 23.13, "B2GP-PLYP-D3(BJ)": 22.86, "CCSD(T)": 22.73}, "agreement": "They agree on its sign, and span 0.40 eV (2% of ωB97M-V's).", "of_which_eV": {"zero-point": -0.07, "spin–orbit": -0.04}, "dissociation_energy_of_ReOF2⁺_into_these_in_ωB97M-V_eV": 13.17}, {"dissociative attachment": "e⁻ + ReOF2 → ReOF⁻ + F", "eV": {"ωB97M-V": 3.22, "PBE0-D3(BJ)": 3.25, "r²SCAN-D4": 3.53, "B2GP-PLYP-D3(BJ)": 3.21, "CCSD(T)": 3.08}, "agreement": "They agree on its sign, and span 0.45 eV (14% of ωB97M-V's).", "of_which_eV": {"zero-point": -0.08, "spin–orbit": -0.17}, "dissociation_energy_of_ReOF2⁻_into_these_in_ωB97M-V_eV": 4.89}, {"dissociative attachment": "e⁻ + ReOF2 → ReOF + F⁻", "eV": {"ωB97M-V": 2.11, "PBE0-D3(BJ)": 2.17, "r²SCAN-D4": 2.32, "B2GP-PLYP-D3(BJ)": 2.14, "CCSD(T)": 2.06}, "agreement": "They agree on its sign, and span 0.26 eV (12% of ωB97M-V's).", "of_which_eV": {"zero-point": -0.07, "spin–orbit": -0.03}, "dissociation_energy_of_ReOF2⁻_into_these_in_ωB97M-V_eV": 3.78}, {"ion pair": "e⁻ + ReOF2 → ReOF⁺ + F⁻ + e⁻", "eV": {"ωB97M-V": 11.39, "PBE0-D3(BJ)": 11.24, "r²SCAN-D4": 11.35, "B2GP-PLYP-D3(BJ)": 11.35, "CCSD(T)": 11.17}, "agreement": "They agree on its sign, and span 0.22 eV (2% of ωB97M-V's).", "of_which_eV": {"zero-point": -0.06, "spin–orbit": 0.08}}]}], "notes": ["In ωB97M-V the lowest dissociative ionisation here is e⁻ + ReOF2 → ReOF⁺ + F + 2 e⁻, at 14.72 eV. It's the lowest in the other methods too.", "In ωB97M-V the lowest dissociative attachment here is e⁻ + ReOF2 → ReOF + F⁻, at 2.11 eV. It's the lowest in the other methods too."]}, "structures": [{"species": "ReOF2", "spin": "doublet", "⟨S²⟩_in_ωB97M-V": 0.76, "spins_relaxed": ["doublet", "quartet"], "starts_relaxed": {"by the learned potential": 34, "by DFT": 10}, "in_ωB97X-D3(BJ)": {"parts": [{"part": "Re", "count": 1, "Hirshfeld_charge_e": 0.61, "Hirshfeld_spin": 0.9}, {"part": "O", "count": 1, "distances_Å": {"Re–O": 1.646}, "Hirshfeld_charge_e": -0.23, "Hirshfeld_spin": -0.04}, {"part": "F", "count": 2, "distances_Å": {"Re–F": 1.845}, "Hirshfeld_charge_e": -0.19, "Hirshfeld_spin": 0.07}], "angles_degrees": {"F–Re–F": [118], "F–Re–O": [121]}, "zero_point_energy_eV": 0.193, "harmonic_wavenumbers_cm⁻¹": "170 199 207 696 704 1141", "atoms_Å": "Re 0.000 0.000 0.000; O -0.312 -0.111 -1.612; F 1.295 1.148 0.641; F -0.934 -1.020 1.221"}}, {"species": "ReOF2⁺", "spin": "triplet", "⟨S²⟩_in_ωB97M-V": 2.02, "spins_relaxed": ["singlet", "triplet"], "electronic_energies_of_other_low_spins_over_this_one_eV": {"singlet": {"ωB97M-V": 0.07, "PBE0-D3(BJ)": 0.17, "r²SCAN-D4": 0.03, "B2GP-PLYP-D3(BJ)": -0.04, "note": "This is a mixture of spins (⟨S²⟩ is 0.60 in ωB97M-V), so the pure singlet's gap may differ much."}}, "starts_relaxed": {"by the learned potential": 40, "by DFT": 16}, "in_ωB97X-D3(BJ)": {"parts": [{"part": "Re", "count": 1, "Hirshfeld_charge_e": 1.23, "Hirshfeld_spin": 1.85}, {"part": "O", "count": 1, "distances_Å": {"Re–O": 1.631}, "Hirshfeld_charge_e": -0.07, "Hirshfeld_spin": -0.08}, {"part": "F", "count": 2, "distances_Å": {"Re–F": 1.809}, "Hirshfeld_charge_e": -0.08, "Hirshfeld_spin": 0.12}], "angles_degrees": {"F–Re–F": [120], "F–Re–O": [120]}, "zero_point_energy_eV": 0.202, "harmonic_wavenumbers_cm⁻¹": "137 178 211 777 783 1166", "atoms_Å": "Re 0.000 0.000 0.000; O -0.288 -0.134 -1.600; F 1.265 1.145 0.600; F -0.946 -0.994 1.177"}}, {"species": "ReOF2⁻", "spin": "triplet", "⟨S²⟩_in_ωB97M-V": 2.01, "spins_relaxed": ["singlet", "triplet", "quintet"], "electronic_energies_of_other_low_spins_over_this_one_eV": {"singlet": {"ωB97M-V": 0.02, "PBE0-D3(BJ)": 0.08, "r²SCAN-D4": 0.15, "B2GP-PLYP-D3(BJ)": -0.06}}, "starts_relaxed": {"by the learned potential": 60, "by DFT": 19}, "in_ωB97X-D3(BJ)": {"parts": [{"part": "Re", "count": 1, "Hirshfeld_charge_e": 0.11, "Hirshfeld_spin": 1.8}, {"part": "O", "count": 1, "distances_Å": {"Re–O": 1.706}, "Hirshfeld_charge_e": -0.43, "Hirshfeld_spin": -0.01}, {"part": "F", "count": 2, "distances_Å": {"Re–F": 1.946}, "Hirshfeld_charge_e": -0.34, "Hirshfeld_spin": 0.1}], "angles_degrees": {"F–Re–F": [82], "F–Re–O": [139]}, "zero_point_energy_eV": 0.158, "harmonic_wavenumbers_cm⁻¹": "50 134 271 503 582 1003", "atoms_Å": "Re 0.000 0.000 0.000; O -0.296 0.050 -1.679; F 1.328 0.627 1.277; F -0.837 -0.692 1.615"}}], "notes_on_the_results": {"doubts": ["ωB97M-V is 0.36 eV from CCSD(T) for e⁻ + ReOF2 → ReF2 + O⁺ + 2 e⁻, so the main value is unsure.", "CCSD(T) is unsure, since its triples move it by 0.89 eV for e⁻ + ReOF2 → ReF2 + O⁺ + 2 e⁻ (and over 0.6 eV for 4 more thresholds).", "The methods disagree on the spin of ReOF2⁺: the singlet is lower in B2GP-PLYP-D3(BJ), by up to 0.04 eV. The relaxed ReOF2⁺ is taken as the triplet in every method.", "The methods disagree on the spin of ReOF2⁻: the singlet is lower in B2GP-PLYP-D3(BJ), by up to 0.06 eV. The relaxed ReOF2⁻ is taken as the triplet in every method.", "In the reference determinant of B2GP-PLYP-D3(BJ), ReOF2⁺ at the neutral's structure is a mixture of spins (⟨S²⟩ is 2.16, against 2.00 for a pure triplet), which makes B2GP-PLYP-D3(BJ) less sure.", "In ωB97M-V, ReOF2⁻ at the neutral's structure is a mixture of spins (⟨S²⟩ is 0.21, against 0.00 for a pure singlet), and no energy is corrected for that.", "In the reference determinant of CCSD(T), ReOF2 at the anion's structure is a mixture of spins (⟨S²⟩ is 1.00, against 0.75 for a pure doublet), which makes CCSD(T) and B2GP-PLYP-D3(BJ) less sure."]}, "run_times": ["search over shapes, conformers and spins, with the learned potential OrbMol-v2, 2 runs (3 to 4 atoms): 17 to 20 s each on 4 vCPUs (AMD EPYC).", "ωB97X-D3(BJ) relaxations of a neutral species, with its vibrations, and its single points in four functionals and with spin–orbit coupling, and its ions at that structure, its Hartree–Fock orbitals and its dipole in small fields, in PySCF, 5 runs (1 to 4 atoms): 14 to 1,006 s each on 4 vCPUs (AMD EPYC).", "CCSD(T) in a quadruple-zeta basis, in PySCF, 6 runs (4 atoms): 307 to 572 s each on 16 vCPUs (AMD EPYC, Intel Xeon).", "search over the ions' shapes, conformers and spins, with the learned potential OrbMol-v2, 3 runs (3 to 4 atoms): 16 to 42 s each on 4 vCPUs (AMD EPYC).", "ωB97X-D3(BJ) relaxations of a cation, with its vibrations, and its single points in four functionals and with spin–orbit coupling, in PySCF, 5 runs (1 to 4 atoms): 7 to 662 s each on 4 vCPUs (AMD EPYC).", "ωB97X-D3(BJ) relaxations of an anion, with its vibrations, and its single points in four functionals and with spin–orbit coupling, in PySCF, 5 runs (1 to 4 atoms): 10 to 849 s each on 4 vCPUs (AMD EPYC).", "CCSD(T) in a quadruple-zeta basis, in PySCF, 12 runs (3 atoms): 134 to 300 s each on 8 vCPUs (AMD EPYC, Intel Xeon).", "CCSD(T) in a quadruple-zeta basis, in PySCF, 6 runs (1 atoms): 5 to 10 s each on 4 vCPUs (AMD EPYC).", "a repeat of two charges' ωB97M-V single points, for the orbital between them, in PySCF (4 atoms): 68 s on 4 vCPUs (AMD EPYC)."]}